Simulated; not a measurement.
{"formula": "MgGa2Se2S2", "space_group": "R-3m", "property": "Bader charges", "method": {"name": "r²SCAN+rVV10, with Bader's analysis of the density", "program": "our DFT code", "known_error": "In our tests on over 100 crystals, our DFT code's and VASP's mean charges of an element differed by 0.01 e in the median, and by about 0.3 e at most, in perchlorates, where our DFT code's match a calculation with all the electrons."}, "notes": ["A Bader charge is not an oxidation state: in a salt it's usually smaller, and in an alloy it also counts how the atoms share the space.", "Our own script averages the atoms' charges, and gives any maximum of the density on a bond between two like atoms of a non-metal or metalloid to those atoms.", "The remaining notes are on the crystal's structure and ground state.", "The gap in r²SCAN+rVV10 is typically 20 to 30% too narrow, by our tests."], "values": {"mean_charges_e": {"Mg": 1.7, "Ga": 1.15, "Se": -0.74, "S": -1.27}, "mean_basin_volumes_Å3": {"Mg": 5.6, "Ga": 13.9, "Se": 32.7, "S": 29.3}}, "structure": {"cell": {"a": 3.806, "c": 37.604}, "sites": [["Mg", "3a", 0, 0, 0], ["Ga", "6c", 0, 0, 0.2401], ["Se", "6c", 0, 0, 0.1227], ["S", "6c", 0, 0, 0.2982]], "relaxed_in": "r²SCAN+rVV10", "starting_structure": "a calculated one, made by putting other elements into a structure from the Materials Project or the Crystallography Open Database and relaxing it with the learned potential PET-OMat"}, "ground_state": {"method": "r²SCAN+rVV10", "program": "our DFT code", "energy_above_hull_meV_per_atom": 0, "magnetic_order": "none"}, "run_times": {"this_property": ["Our DFT code, r²SCAN+rVV10 single point with Bader charges (7 atoms, 256 k-points): 12 s on 4 vCPUs (AMD EPYC)."]}}